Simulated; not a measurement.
{"formula": "TlCdBrCl2", "space_group": "Cmcm", "property": "effective masses", "method": {"name": "r²SCAN+rVV10 without spin–orbit coupling or phonons, as the bare bands' conductivity masses, averaged over each edge's carriers at 300 K", "program": "The DFT code and BoltzTraP2 26.3.1", "known_error": "In our tests against HSE06 with spin–orbit coupling, r²SCAN's mean masses were 8% off for the electrons of 12 semiconductors and 13% off for the holes of nine, which were mostly too light."}, "notes": ["A carrier's mass is the harmonic mean over directions.", "The distance to the next band is the least at one k-point, among the states within 0.1 eV of the edge.", "Spin–orbit coupling on its heavy atoms can change the masses markedly.", "Coordinates of k are in the reciprocal axes of the conventional cell.", "The remaining notes are on the crystal's structure and ground state.", "Without spin–orbit coupling, the gap in r²SCAN+rVV10 of a halide of Tl or Pb is typically about 10% too narrow."], "values": {"electron_mass_mₑ": 0.96, "electron_masses_by_direction_mₑ": {"along a": 0.64, "along c": 0.98, "along b": 1.9}, "electron_density_of_states_mass_mₑ": 1.0, "effective_density_of_conduction_states_at_300_K_per_cm3": 2.7e+19, "conduction_bottom_at": "Γ", "distance_to_the_next_conduction_band_eV": 1.11, "hole_mass_mₑ": 2.0, "hole_masses_by_direction_mₑ": {"along c": 1.3, "along b": 2.6, "along a": 3.0}, "hole_density_of_states_mass_mₑ": 3.0, "effective_density_of_valence_states_at_300_K_per_cm3": 1.3e+20, "valence_top_at": "near k = (0, 0, 0.42)", "distance_to_the_next_valence_band_eV": 0.0}, "structure": {"cell": {"a": 4.149, "b": 16.849, "c": 8.356}, "sites": [["Tl", "4c", 0, 0.2919, 0.25], ["Cd", "4a", 0, 0, 0], ["Br", "4c", 0, 0.4966, 0.25], ["Cl", "8f", 0, 0.1449, 0.0063]], "relaxed_in": "r²SCAN+rVV10", "starting_structure": "a calculated one from the Alexandria database"}, "ground_state": {"method": "r²SCAN+rVV10", "program": "dft", "energy_above_hull_meV_per_atom": 84, "magnetic_order": "none"}, "run_times": {"this_property": ["r²SCAN+rVV10 single point with band energies, 2 runs (10 atoms, 40 k-points): 10 s (bands at 1 k-point) and 21 s (bands at 45 k-points) on 4 vCPUs (Intel Xeon).", "r²SCAN+rVV10 single point with band energies, 5 runs (10 atoms, 40 k-points): from 7 s (bands at 320 k-points) to 23 s (bands at 254 k-points) on 16 vCPUs, summing to 78 s.", "BoltzTraP2, band interpolation and Boltzmann transport (10 atoms, 4 bands, 677 irreducible k-points): 17 s on 4 vCPUs (AMD EPYC).", "Together these used 24 vCPU-minutes."]}}